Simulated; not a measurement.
{"formula": "K7CaY2B15O30", "space_group": "R32", "property": "spin–orbit splittings at the band edges", "method": {"name": "r²SCAN with spin–orbit coupling", "program": "dft", "known_error": "In our tests on 11 semiconductors with no atom heavier than tellurium, r²SCAN's split-off energies were typically 5% under the measured ones (in Carrier and Wei, arXiv:cond-mat/0403409), while its gaps are usually too narrow, and its spin splittings have had only one test against measurement (Sakano et al., arXiv:1205.3005)."}, "notes": ["The bands, and so the gap, were made self-consistent with spin–orbit coupling, with no atom moved.", "Coordinates of k are in the reciprocal axes of the conventional cell.", "The remaining notes are on the crystal's structure and ground state.", "The gap in r²SCAN is typically 20 to 30% too narrow, by our tests."], "structure": {"cell": {"a": 13.296, "c": 14.939}, "sites": [["K", "3a", 0, 0, 0], ["K", "9d", 0.4924, 0, 0], ["K", "9e", 0.4657, 0, 0.5], ["Ca", "3b", 0, 0, 0.5], ["Y", "6c", 0, 0, 0.2785], ["B", "9d", 0.7505, 0, 0], ["B", "18f", 0.0804, 0.5578, 0.2748], ["B", "18f", 0.0963, 0.8687, 0.1382], ["O", "18f", 0.0041, 0.8178, 0.0797], ["O", "18f", 0.0096, 0.4899, 0.204], ["O", "18f", 0.0321, 0.5951, 0.3394], ["O", "18f", 0.0589, 0.1425, 0.6129], ["O", "18f", 0.0578, 0.1628, 0.2027]], "relaxed_in": "r²SCAN", "starting_structure": "a measured one from the Crystallography Open Database"}, "values": {"r²SCAN_gap_without_the_coupling_eV": 5.02, "r²SCAN_gap_with_the_coupling_eV": 5.02, "valence_top_at": "zone-boundary point k = (0.5, 0.5, 0)", "conduction_bottom_at": "Γ", "valence_spin_splitting_meV": 0, "valence_spin_splitting_coefficient_α_eV_Å": "under 0.05", "conduction_spin_splitting_meV": 0, "conduction_spin_splitting_coefficient_α_eV_Å": "under 0.05"}, "ground_state": {"method": "r²SCAN", "program": "dft", "energy_above_hull_meV_per_atom": 2, "magnetic_order": "none"}, "notes_on_the_results": {"notes": ["Without the coupling, neither edge is a threefold level that lies clear of the other bands, so no split-off energy is given.", "Spins at the valence edge: the band's two branches lie within 1 meV of each other. Near the zone-boundary point k = (0.5, 0.5, 0) they have no splitting that is linear in k, or one with a coefficient under 0.05 eV Å. The fit gives about 0.005, which is too small to be resolved here.", "Spins at the conduction edge: the band's two branches lie within 1 meV of each other. Near Γ they have no splitting that is linear in k, or one with a coefficient under 0.05 eV Å."]}, "run_times": {"this_property": ["r²SCAN+SOC single point with band energies (55 atoms, 3×3×3 k-mesh, with a search for the band edges over many further k-points): 2.8 min on 16 vCPUs (AMD EPYC)."]}}